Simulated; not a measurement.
{"formula": "Y4CuAu3", "space_group": "Pmm2", "property": "electric field gradients and quadrupole couplings", "method": {"name": "r²SCAN", "program": "dft", "known_error": "These runs use's own PAW data, which differ from the ground state's."}, "notes": ["The gradients are for atoms at rest. Vzz is the tensor's principal value of largest size. A coupling is the size of eQVzz/h, for the isotope's tabulated quadrupole moment Q (Stone, IAEA, INDC(NDS)-0833, 2021). A site's number counts its element's sites in the structure's order.", "Spin–orbit coupling is left out, which can move the gradients at and beside Au. In our tests it moved some heavy elements' by next to nothing, and Bi's in Bi₂Se₃ by over half."], "caution": "Some of these results are doubtful; see the notes after them.", "structure": {"cell": {"a": 3.737, "b": 4.603, "c": 10.835}, "sites": [["Y", "1a", 0, 0, 0], ["Y", "1b", 0, 0.5, 0.2827], ["Y", "1c", 0.5, 0, 0.508], ["Y", "1d", 0.5, 0.5, 0.7793], ["Cu", "1a", 0, 0, 0.7217], ["Au", "1b", 0, 0.5, 0.5647], ["Au", "1c", 0.5, 0, 0.2306], ["Au", "1d", 0.5, 0.5, 0.0549]], "relaxed_in": "r²SCAN", "starting_structure": "a calculated one from the Alexandria database"}, "values": {"sites": {"Y1": {"Vzz_1e21_V_per_m2": -2.02, "asymmetry": 0.57}, "Y2": {"Vzz_1e21_V_per_m2": -1.49, "asymmetry": 0.14}, "Y3": {"Vzz_1e21_V_per_m2": -1.66, "asymmetry": 0.12}, "Y4": {"Vzz_1e21_V_per_m2": -2.15, "asymmetry": 0.65}, "Cu": {"Vzz_1e21_V_per_m2": 3.15, "asymmetry": 0.86, "isotope": "63Cu", "quadrupole_coupling_size_MHz": 16.8, "highest_NQR_line_MHz": 9.35}, "Au1": {"Vzz_1e21_V_per_m2": 24.4, "asymmetry": 0.58, "Vzz_axis": "along a", "isotope": "197Au", "quadrupole_coupling_size_MHz": 323, "highest_NQR_line_MHz": 170}, "Au2": {"Vzz_1e21_V_per_m2": 21.9, "asymmetry": 0.01, "Vzz_axis": "along a", "isotope": "197Au", "quadrupole_coupling_size_MHz": 290, "highest_NQR_line_MHz": 145}, "Au3": {"Vzz_1e21_V_per_m2": 21.0, "asymmetry": 0.15, "Vzz_axis": "along a", "isotope": "197Au", "quadrupole_coupling_size_MHz": 278, "highest_NQR_line_MHz": 139}}}, "ground_state": {"method": "r²SCAN", "program": "dft", "energy_above_hull_meV_per_atom": 5, "magnetic_order": "none"}, "notes_on_the_results": {"notes": ["By Löwdin's projections in the DFT code, Au1's d orbitals hold 9.56 electrons, and dxy + dx²−y² − (dxz + dyz)/2 − dz² is −0.02, with z along the axis of Vzz; Au2's d orbitals hold 9.57 electrons, and dxy + dx²−y² − (dxz + dyz)/2 − dz² is −0.03, with z along the axis of Vzz; Au3's d orbitals hold 9.57 electrons, and dxy + dx²−y² − (dxz + dyz)/2 − dz² is −0.03, with z along the axis of Vzz. These counts move charge from anions to cations, so they compare only between sites with like neighbours, and to about 0.03 electron. A positive imbalance makes Vzz more positive, but uneven p orbitals, which aren't counted, often outweigh it.", "The gradient at Au1, Au2 and Au3 is less sure than the known error says. Those of linear gold(I) were 11 to 38% too small, and those of square-planar gold(III) up to 1.9 mm/s off, most of all where the measured one is near zero.", "At Y1, Y2, Y3, Y4 and Cu, a coarser mesh of k-points may change the gradient by up to a quarter, or by 0.04 × 10²¹ V/m² where it is small.", "Where the asymmetry is near 1, Vzz's sign and axis say little."]}, "run_times": {"this_property": ["r²SCAN single point with electric field gradients (8 atoms, 2,080 k-points): 5.0 min on 4 vCPUs (Intel Xeon).", "r²SCAN single point with electric field gradients on a coarser k-mesh as a check (8 atoms, 960 k-points): 2.4 min on 4 vCPUs (Intel Xeon).", "r²SCAN single point (8 atoms, 480 k-points): 65 s on 4 vCPUs (AMD EPYC).", "Together these used 34 vCPU-minutes."]}}